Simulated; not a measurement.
{"formula": "SbP2O6", "space_group": "Cmcm", "property": "orbital make-up of the electronic states", "method": {"name": "r²SCAN, with Löwdin's projections of the states", "program": "our DFT code", "known_error": "In our tests on 61 crystals, our DFT code and VASP agreed within 0.05 eV on a centre and 1 point on a share nine times in ten, but another choice of orbitals often changes a share by 10 to 60% of itself, and typically moves a centre by 0.1 eV, or by 0.3 for an early metal's d and 0.7 for a metal's p."}, "notes": ["Our DFT code projects the states on free atoms' orbitals, made orthogonal by Löwdin's method, and our own script averages over energy, so counts and shares are approximate.", "A shell's centre is the mean energy of the middle 80% of its filled states, over all its element's atoms, and its marks are the means around their 10% and 90% points. Its count includes its share of the bonds, so a formally empty shell has one too.", "Energies are from the Fermi level, and states are counted down to −12 eV, or −17 for Sb 5s. A shell may have gaps between its marks, so its centre is a mean and needn't be a level. Weight in a distant band can pull a mark far out, and the centre too.", "Densities of states are of both spins, and are converged to about 5%, except beside narrow peaks and in dips. Those at the Fermi level are averaged over about 0.1 eV, so beside a steep edge they take in its tail.", "The rest of the states lies in shells that aren't named, such as most elements' outer s, or in no orbital, as between the atoms.", "These states are calculated without spin–orbit coupling, which would split Sb 5p."], "caution": "Some of these results are doubtful; see the notes after them.", "values": {"filled_shells": {"Sb 5s": {"electrons_per_atom": 1.8, "centre_eV": -8.45, "lower_mark_eV": -12.4, "upper_mark_eV": -2.7}, "Sb 5p": {"electrons_per_atom": 1.8, "centre_eV": -5.18, "lower_mark_eV": -9.6, "upper_mark_eV": -0.8}, "P 3p": {"electrons_per_atom": 1.0, "centre_eV": -8.02, "lower_mark_eV": -11.0, "upper_mark_eV": -4.6}, "O 2p": {"electrons_per_atom": 4.7, "centre_eV": -5.7, "lower_mark_eV": -9.3, "upper_mark_eV": -3.6}}, "states_at_the_fermi_level_per_eV_per_atom": 0.051, "mean_states_per_eV_per_atom_in_ranges_from_the_fermi_level": {"−1.5 to 0 eV": 0.047, "−0.3 to 0 eV": 0.041, "0 to 0.3 eV": 0.044, "0 to 1.5 eV": 0.04}, "shares_at_the_fermi_level_percent": {"Sb 5p": 61, "O 2p": 14, "Sb 5s": 14, "P 3p": 2, "the rest": 9}, "states_at_the_fermi_level_per_eV_per_atom_of_its_element": {"Sb 5s": 0.063, "Sb 5p": 0.28, "P 3p": 0.004, "O 2p": 0.011}}, "structure": {"cell": {"a": 11.105, "b": 8.945, "c": 5.031}, "sites": [["Sb", "4c", 0, 0.0867, 0.25], ["P", "8g", 0.1978, 0.413, 0.25], ["O", "8e", 0.3587, 0, 0], ["O", "8g", 0.1446, 0.2597, 0.25], ["O", "8g", 0.1689, 0.9242, 0.25]], "relaxed_in": "r²SCAN", "starting_structure": "a calculated one from the Alexandria database"}, "ground_state": {"method": "r²SCAN", "program": "our DFT code", "energy_above_hull_meV_per_atom": 95, "magnetic_order": "none"}, "notes_on_the_results": {"notes": ["What a shell has below the lowest energy that is counted, as in the 2s bands of N, O and F, is left out, so its count can be short. That limit may run through a band here, so the marks and centres of P 3p may depend on it.", "Averaged over about 0.1 eV, the curve that gives the ranges' means has 0.004 at its own Fermi level, so the figures at the Fermi level depend much on how the states are smeared and sampled.", "Within 1.5 eV of the Fermi level the density of states, per eV and atom and averaged over about 0.1 eV, is highest (0.07) at +0.20 eV. Unaveraged, it is under 0.002, as in a gap or a very light band, from about −0.13 to +0.13 eV.", "The remaining notes are on the crystal's structure and ground state.", "The ground state's bands, in r²SCAN, touch or overlap only slightly, and that functional can close a real gap."]}, "run_times": {"this_property": ["Our DFT code, r²SCAN single point with density of states (18 atoms, 175 k-points, 1,300-point k-mesh for the density of states): 38 s on 16 vCPUs (AMD EPYC)."]}}